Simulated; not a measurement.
{"formula": "Zn3I2Cl4", "space_group": "P-4m2", "property": "band gap", "method": {"name": "HSE06, without phonons or spin–orbit coupling, but for the values that name the coupling", "program": "dft", "known_error": "In our tests on 31 oxides and halides of Zn, Cd, Ga, In, Ge, Sn or Sb, HSE06's gap was nearly always narrower than the measured one, by 0.55 eV on average."}, "notes": ["The change that spin–orbit coupling makes to the gap is from HSE06 made self-consistent with it."], "caution": "The crystal's structure or ground state is in some doubt; see the notes after the results.", "values": {"band_gap_eV": 2.78, "gap_type": "indirect", "valence_top_at": "R", "conduction_bottom_at": "Γ", "least_direct_gap_eV": 2.98, "least_direct_gap_at": "Γ", "band_gap_with_spin_orbit_eV": 2.62, "gap_type_with_spin_orbit": "direct, or nearly so", "least_direct_gap_with_spin_orbit_eV": 2.62}, "structure": {"cell": {"a": 3.884, "c": 16.39}, "sites": [["Zn", "1a", 0, 0, 0], ["Zn", "2f", 0.5, 0.5, 0.3512], ["I", "2g", 0, 0.5, 0.1039], ["Cl", "2g", 0, 0.5, 0.4265], ["Cl", "2g", 0, 0.5, 0.7241]], "relaxed_in": "r²SCAN+rVV10", "starting_structure": "a calculated one from the Alexandria database"}, "ground_state": {"method": "r²SCAN+rVV10", "program": "dft", "energy_above_hull_meV_per_atom": 36, "band_gap_eV": 2.06, "band_gap_with_spin_orbit_eV": 1.94, "magnetic_order": "none"}, "notes_on_the_results": {"notes": ["The remaining notes are on the crystal's structure and ground state.", "The crystal's relaxation moved far from the starting structure.", "The crystal's relaxation began in space group P1 with 9 atoms in the primitive cell, and ended within 0.03 Å of the higher symmetry of space group P-4m2."]}, "run_times": {"this_property": ["HSE06 single point with band energies, 2 runs (9 atoms): 13 s (18 k-points, bands at 1 k-point) and 33 s (36 k-points, bands at 5 k-points) on 16 vCPUs (Intel Xeon).", "HSE06+SOC single point with band energies (9 atoms, 18 k-points, bands at 1 k-point): 2.0 min on 16 vCPUs (Intel Xeon).", "Together these used 44 vCPU-minutes."]}}